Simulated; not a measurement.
{"formula": "PbCu2GeS4", "space_group": "I-42m", "property": "relaxed structure and formation energy", "method": {"name": "r²SCAN", "program": "dft", "known_error": "On compounds other than oxides and halides in our tests, it missed measured formation enthalpies by 0.06 eV per atom and volumes by 1.6% on average. Its competing phases and elements may have used any of our builds. Put on one zero, their energies agreed within 0.13 meV per atom in nine of ten, but about one magnetic run in fifty ended in another state."}, "notes": ["A learned potential took the relaxation's first steps, and DFT finished it. No distortion of lower symmetry was looked for, except any that an order of spins or orbitals brings, so the crystal may be unstable against one.", "The values with spin–orbit coupling rest on a further run, with no atom moved. All the others leave it out. In our tests on four compounds of Pb, formation energies lay 0.12 eV per atom below measured enthalpies on average without the coupling, and 0.03 below with it.", "The hull is built from a list of measured and predicted phases of these elements, in the same method. Most of those were relaxed by a learned potential and then loosely by DFT, which in a few left the potential's cell as it was.", "In our tests the cohesive energies of 22 transition metals missed by 0.4 eV per atom on average, and a compound carries its elements' errors in proportion.", "Without spin–orbit coupling, which lowers free atoms of Tl, Pb, Bi and Po, the cohesive energy is too high.", "The formation energy is relative to fcc Pb, fcc Cu, diamond Ge and orthorhombic S₈.", "Our list of phases has no other structure of this formula, so none was compared.", "r²SCAN puts Cu's and Ag's filled d levels too high, so such a compound's gap is typically 0.6 to 1.1 eV too narrow, and can close.", "With spin–orbit coupling a gap in r²SCAN is usually too narrow, so it needn't be nearer the real one than the gap without."], "structure": {"cell": {"a": 6.025, "c": 9.245}, "sites": [["Pb", "2a", 0, 0, 0], ["Cu", "4d", 0, 0.5, 0.25], ["Ge", "2b", 0, 0, 0.5], ["S", "8i", 0.2054, 0.2054, 0.3503]], "relaxed_in": "r²SCAN", "before_relaxation": {"source": "a calculated one from the Alexandria database", "space_group": "I-42m", "cell": {"a": 5.982, "c": 9.704}, "sites": [["Pb", "2a", 0, 0, 0], ["Cu", "4d", 0, 0.5, 0.25], ["Ge", "2b", 0, 0, 0.5], ["S", "8i", 0.2069, 0.2069, 0.3523]]}}, "values": {"formation_energy_eV_per_atom": -0.417, "energy_above_hull_meV_per_atom": 66, "cohesive_energy_eV_per_atom": 3.71, "band_gap_eV": 1.28, "gap_is_direct": false, "least_direct_gap_eV": 1.56, "density_g_per_cm3": 5.3, "volume_Å3_per_atom": 20.97, "magnetic_order": "none", "formation_energy_with_spin_orbit_eV_per_atom": -0.387, "band_gap_with_spin_orbit_eV": 0.85, "least_direct_gap_with_spin_orbit_eV": 1.18, "dimensions_of_bonding": 3, "is_polar": false, "nearest_neighbours_Å": {"Ge–S": 2.23, "Cu–S": 2.35, "Pb–S": 2.87}, "neighbours": {"Pb": "4 S at 2.87 Å [PbS₄ tetrahedron, angles 103 to 122°]", "Cu": "4 S at 2.35 Å [CuS₄, with angles of 99 and 134°]", "Ge": "4 S at 2.23 Å [GeS₄ tetrahedron, angles 103 to 113°]", "S": "1 Ge at 2.23 Å, 2 Cu at 2.35 Å and 1 Pb at 2.87 Å"}, "shortest_distances_of_other_pairs_Å": {"Pb–Cu": 3.8, "Cu–Ge": 3.8}, "lowest_mixture_of_other_formulas": [{"formula": "Cu5Ge2S7", "space_group": "C2", "share_of_atoms": 0.7, "formation_energy_eV_per_atom": -0.427, "structure_is_by_analogy": true}, {"formula": "PbS", "space_group": "Fm-3m", "share_of_atoms": 0.2, "formation_energy_eV_per_atom": -0.666, "structure_is_from": "the Materials Project"}, {"formula": "Pb2GeS4", "space_group": "P2_1/c", "share_of_atoms": 0.087, "formation_energy_eV_per_atom": -0.587, "structure_is_from": "the Materials Project"}, {"formula": "Ge", "share_of_atoms": 0.013}], "energy_above_that_mixture_meV_per_atom": 66}, "measured": ["Measured on Cu2PbGeS4 (P31): band gap 1.55 eV (powder, diffuse reflectance).", "Measured on Cu2PbGeS4 (trigonal): band gap 1.55 eV.", "Measured on Cu2PbGeS4 (P31): smallest direct gap 1.78 eV (powder, diffuse reflectance)."], "notes_on_the_results": {"notes": ["Through its 4 S, Pb shares corners with 8 Cu and 4 Ge. Through its 4 S, Cu shares corners with 4 Pb, 4 Cu (Cu–S–Cu 130°) and 4 Ge. Through its 4 S, Ge shares corners with 4 Pb and 8 Cu.", "No moments survive from a start with parallel spins.", "The band gap is indirect, from the zone-boundary point k = (0.5, 0, 0.5) to the zone-boundary point k = (0.5, 0.5, 0.5). The least direct gap lies at a point near k = (0.43, 0.43, 0). Here k is in the reciprocal axes of the conventional cell."]}, "run_times": {"relaxation_and_ground_state": ["The learned potential PET-MAD, first guess at the structure, which DFT may not use (8 atoms): 10 s on 4 vCPUs (AMD EPYC).", "r²SCAN single point, 3 runs (8 atoms): from 3 s (75 k-points) to 6 s (6×6×6 k-mesh) on 4 vCPUs (AMD EPYC), summing to 14 s.", "r²SCAN relaxation (8 atoms, 75 k-points, 4 steps): 5 s on 4 vCPUs (AMD EPYC).", "r²SCAN single point with band energies, 2 runs (8 atoms, 75 k-points): 6 s (bands at 40 k-points) and 7 s (bands at 60 k-points) on 4 vCPUs (AMD EPYC).", "r²SCAN+SOC single point with band energies (8 atoms, 75 k-points, bands at 11 k-points): 9 s on 4 vCPUs (AMD EPYC).", "r²SCAN+SOC single point with band energies (8 atoms, 75 k-points, with a search for the band edges over many further k-points): 9 s on 16 vCPUs (AMD EPYC).", "Together these used 5.8 vCPU-minutes."]}}